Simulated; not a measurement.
{"formula": "RbTlPdCl4", "space_group": "Pmmm", "property": "band gap", "method": {"name": "HSE06, without phonons or spin–orbit coupling, but for the values that name the coupling", "program": "dft", "known_error": "We have no test on such crystals, and in our tests on nine compounds of Pd, Pt or Ir without moments, none an oxide, fluoride or chloride, HSE06 missed the measured gap by 0.3 eV on average, either way."}, "notes": ["If this gap lies between the filled and the empty d levels of Pd, excitations within that shell can absorb light far below it.", "HSE06's band edges were sought on its k-mesh, at points where the ground state's bands lie at or near their edges, and where its own levels pointed to a narrower gap. So a place that symmetry doesn't fix is usually taken from those bands, and is only rough.", "The change that spin–orbit coupling makes to the gap is from HSE06 made self-consistent with it.", "In our tests on five halides of Tl or Pb, HSE06's gap with the coupling was 0.4 to 1.0 eV narrower than the measured one.", "Coordinates of k are in the reciprocal axes of the conventional cell."], "values": {"band_gap_eV": 2.68, "gap_type": "indirect", "valence_top_at": "zone-boundary point k = (0, 0, 0.5)", "conduction_bottom_at": "zone-boundary point k = (0, 0.5, 0.5)", "least_direct_gap_eV": 2.8, "least_direct_gap_at": "near k = (0.21, 0.5, 0.5)", "band_gap_with_spin_orbit_eV": 2.67, "least_direct_gap_with_spin_orbit_eV": 2.79}, "structure": {"cell": {"a": 4.202, "b": 7.068, "c": 7.192}, "sites": [["Rb", "1a", 0, 0, 0], ["Tl", "1g", 0, 0.5, 0.5], ["Pd", "1d", 0.5, 0, 0.5], ["Cl", "4v", 0.5, 0.232, 0.2725]], "relaxed_in": "r²SCAN+rVV10", "starting_structure": "a calculated one from the Open Quantum Materials Database"}, "ground_state": {"method": "r²SCAN+rVV10", "program": "dft", "energy_above_hull_meV_per_atom": 12, "band_gap_eV": 1.54, "band_gap_with_spin_orbit_eV": 1.51, "magnetic_order": "none"}, "run_times": {"this_property": ["HSE06 single point with band energies, 2 runs (7 atoms): 6 s (16 k-points, bands at 1 k-point) and 21 s (54 k-points, bands at 9 k-points) on 16 vCPUs.", "HSE06+SOC single point with band energies (7 atoms, 16 k-points, bands at 1 k-point): 41 s on 16 vCPUs (Intel Xeon).", "Together these used 18 vCPU-minutes."]}}